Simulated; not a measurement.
{"formula": "NaBaVO4", "space_group": "Cmcm", "property": "electric field gradients and quadrupole couplings", "method": {"name": "r²SCAN", "program": "dft", "known_error": "In our tests on 74 crystals, 83 quadrupole couplings of various elements lay typically 10% from the measured ones, and within 25% four times in five, though small ones can be far off."}, "notes": ["The gradients are for atoms at rest. Vzz is the tensor's principal value of largest size. A coupling is the size of eQVzz/h, for the isotope's tabulated quadrupole moment Q (Stone, IAEA, INDC(NDS)-0833, 2021). A site's number counts its element's sites in the structure's order.", "The remaining notes are on the crystal's structure and ground state.", "In a chromate or an alkali metal's vanadate, the gap in r²SCAN can be too wide, as four were by 15 to 23% in our tests."], "caution": "Some of these results are doubtful; see the notes after them.", "structure": {"cell": {"a": 6.365, "b": 9.853, "c": 7.632}, "sites": [["Na", "4c", 0, 0.3327, 0.25], ["Ba", "4a", 0, 0, 0], ["V", "4c", 0, 0.6377, 0.25], ["O", "8f", 0, 0.2666, 0.5648], ["O", "8g", 0.2174, 0.5318, 0.25]], "relaxed_in": "r²SCAN", "starting_structure": "a calculated one from the Open Quantum Materials Database"}, "values": {"sites": {"Na": {"Vzz_1e21_V_per_m2": -0.79, "asymmetry": 0.55, "Vzz_axis": "along c", "isotope": "23Na", "quadrupole_coupling_size_MHz": 1.99, "highest_NQR_line_MHz": 1.04}, "Ba": {"Vzz_1e21_V_per_m2": 2.06, "asymmetry": 0.81, "isotope": "137Ba", "quadrupole_coupling_size_MHz": 11.8, "highest_NQR_line_MHz": 6.5}, "V": {"Vzz_1e21_V_per_m2": -2.5, "asymmetry": 0.54, "isotope": "51V", "quadrupole_coupling_size_MHz": 3.14, "highest_NQR_line_MHz": 0.653}, "O1": {"Vzz_1e21_V_per_m2": 1.47, "asymmetry": 0.75, "isotope": "17O", "quadrupole_coupling_size_MHz": 0.908, "highest_NQR_line_MHz": 0.25}, "O2": {"Vzz_1e21_V_per_m2": -2.42, "asymmetry": 0.64, "isotope": "17O", "quadrupole_coupling_size_MHz": 1.5, "highest_NQR_line_MHz": 0.421}}}, "ground_state": {"method": "r²SCAN", "program": "dft", "energy_above_hull_meV_per_atom": 80, "magnetic_order": "none"}, "notes_on_the_results": {"notes": ["Where the asymmetry is near 1, Vzz's sign and axis say little."]}, "run_times": {"this_property": ["r²SCAN single point with electric field gradients (14 atoms, 160 k-points): 17 s on 4 vCPUs (Intel Xeon)."]}}